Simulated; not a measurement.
{"film": "amorphous TiO₂", "guest": "Mo", "method": "Plane-wave PAW DFT in our DFT code, at Γ, in fixed periodic cells with one added atom of the guest. Many starts were proposed by a learned potential, and r²SCAN found every structure here, with a cutoff of 330 eV, coarse grids and a held total spin. Energies are single points at those structures, with a free spin and the program's search for lower electronic states, in r²SCAN, r²SCAN+rVV10 and PBEsol at 570 eV, and in HSE06 and DD-PBE0 at 510 eV. (The cutoffs are smooth, and the program's warnings quote their upper ends, 10% higher.) Another method may prefer another site, spin or path than r²SCAN's. DD-PBE0 is PBE0 with 1/ε∞ of exact exchange, here 0.18. A full shell with a wide gap was tested for a magnetic state only in r²SCAN. There is no spin–orbit coupling, and no thermal or zero-point term. A cell's highest filled and lowest empty Kohn–Sham levels are given where they lie at the guest, shifted for its images, which can put them outside the gap.", "cells": "The film is modelled by 6 periodic cells, with no surface, which were chosen from 8 for a low energy and a wide gap. First the learned potential PET-MAD-S 1.6 quenched them from the melt at a median rate of about 50 K/ps, with springs to keep hot anions from pairing. r²SCAN, in an earlier build of our DFT code, then aged each by keeping whichever of over 100 local disturbances lowered it, and r²SCAN+rVV10 relaxed it to zero stress. This record uses 3 of them.", "check_against_measurements": "We found no measured energy of solution or charge level to check these against. Ten ions' bonds in silica, two silicate glasses and As₂Se₃ were a mean of 3.7% from those in X-ray absorption, and mostly too long, which missed our mark of 3%. The measured ions have compensating charges nearby, which these lack, and six are in a glass of another composition.", "known_errors": "Cells scatter by a median 0.14 eV, and in 10 trials another seed's first search moved the stablest energy by a mean of 0.15 eV (each about 6% of a typical one), and at worst by 0.65 eV. In cells four times as large, 9 energies at charge +1 moved by a mean of 0.02 eV (about 1%), 16 at +2 by 0.10 eV (2%), and 10 at higher charges by 0.25 eV (5%), and at worst by 0.53 eV. About a tenth of charged sites have a potential that is centred away from the guest, and can be further off. VASP's r²SCAN, at the same structures, differed from 21 energies of solution by a mean of 0.04 eV (1.5%). A search twice as hard found a site over 0.1 eV lower for 16 of 81 charges, and ended that much higher for 3. Real films have rarer and deeper sites, and other defects, than a few small cells do, and their density may differ.", "film_alone": {"atoms_in_a_cell": {"O": 72, "Ti": 36}, "density_g_per_cm3": 3.83, "r²SCAN_permittivity_at_Γ_as_a_median_of_three_cells": {"static": 33.0, "optical": 5.44}, "gap_at_Γ_eV": {"r²SCAN": 3.01, "r²SCAN+rVV10": 3.01, "PBEsol": 2.63, "HSE06": 4.2, "DD-PBE0": 4.3}}, "definitions": "An energy of solution is that of moving one atom from its own crystal (bcc Mo, relaxed in each semilocal method on a dense mesh), or from the vacuum, to the lowest site found in a cell. Any electrons go to or from the middle of that method's gap. A real contact sets another Fermi level, and each eV higher adds the charge × 1 eV, so a negative energy needn't mean that the metal dissolves. A charge is the whole cell's, and needn't be the guest's oxidation state. Its images are corrected by Kumagai and Oba's scheme. Charges from 0 to +6 were tried. A learned potential relaxed over 100 starts in a cell, in its voids and its bonds, and at each charge r²SCAN relaxed the lowest few and some others. In cell 1 r²SCAN also started from low sites found there for In, Ir and Co. In cell 2 r²SCAN also started from low sites found there for W, Y and Au. In cell 3 r²SCAN also started from low sites found there for W. The guest replaces no atom, so a slow reaction with the film could end lower. A charge has values only if r²SCAN leaves no loose electron, hole or spin in the film in at least half of the cells, though the film's own bonds may take up or give a pair of electrons. A level under 0 or over the gap lies in a band. Two of the film's atoms count as bonded up to 0.33 Å over their covalent radii's sum, unless both are Si, Ge, B or P and they share two or more N, O or C neighbours. A bond is listed as broken or made only if their distance also changes by over 0.5 Å, and a metal's contacts with metals, Si or Ge aren't listed.", "references'_moments_μB": {"the_free_atom": 6.0}, "methods_agree_on": {"the_sign_from_its_crystal": true, "the_sign_from_the_free_atom": true}, "doubts": ["Some of these results are doubtful; see the notes after them."], "notes_on_the_results": {"doubts": ["At charge +3 in cell 3, in r²SCAN, r²SCAN+rVV10, PBEsol, HSE06 and DD-PBE0, an electron lies in the film, away from the guest.", "At charge +3, the cells' sites rank quite differently in PBEsol than in r²SCAN, so the mean there is probably too high, and its levels unsure.", "At charge +4 in cell 1, in r²SCAN, r²SCAN+rVV10, PBEsol, HSE06 and DD-PBE0, an electron lies in the film, away from the guest.", "At charge +4 in cell 1, the state in PBEsol has a moment of about 0 μB, but the structure was found with 2.", "At charge +4 in cell 1, the program questions the state or energy in HSE06 and DD-PBE0 (changed_orbitals)."]}, "run_times": ["the guest's starting places, by geometry alone, 3 runs: 8 to 11 s each on 4 vCPUs (Intel Xeon).", "relaxations with a learned potential, and not DFT, 42 runs (109 atoms): 6 to 31 s each on one shared H100.", "relaxations at each charge, in r²SCAN at the searches' cutoff, in our DFT code, 3 runs (109 atoms): 173 to 208 s each on one H200.", "relaxations at each charge, in r²SCAN at the searches' cutoff, in our DFT code, 15 runs (109 atoms): 68 to 1,677 s each on 4 vCPUs (AMD EPYC, AMD EPYC 9755, Intel Xeon).", "single points in r²SCAN, then r²SCAN+rVV10, then PBEsol, with the search for lower states, in our DFT code, 15 runs (108 to 109 atoms): 77 to 458 s each on 8 vCPUs (AMD EPYC, AMD EPYC 9755, Intel Xeon).", "single points in HSE06, then DD-PBE0, with the search for lower states, in our DFT code, 11 runs (108 to 109 atoms): 14 to 37 s each on one H200.", "relaxations of the film with the guest taken out, in r²SCAN at the searches' cutoff, in our DFT code, 3 runs (108 atoms): 391 to 800 s each on 4 vCPUs (AMD EPYC, AMD EPYC 9755).", "single points in r²SCAN, with the search for lower states, in our DFT code, 3 runs (108 atoms): 190 to 343 s each on 8 vCPUs (AMD EPYC, AMD EPYC 9755, Intel Xeon).", "single points in HSE06, then DD-PBE0, with the search for lower states, in our DFT code, 4 runs (109 atoms): 16 to 40 s each on one H100.", "the free atom in r²SCAN, in our DFT code (1 atoms): 24 s on 8 vCPUs (AMD EPYC).", "the free atom in r²SCAN+rVV10, in our DFT code (1 atoms): 32 s on 8 vCPUs (AMD EPYC).", "the free atom in PBEsol, in our DFT code (1 atoms): 15 s on 8 vCPUs (AMD EPYC).", "the free atom in HSE06, in our DFT code (1 atoms): 23 s on 8 vCPUs (AMD EPYC).", "the free atom in DD-PBE0, in our DFT code (1 atoms): 32 s on 8 vCPUs (AMD EPYC).", "the guest's own crystal, relaxed in r²SCAN, in our DFT code (1 atoms): 11 s on 8 vCPUs (AMD EPYC).", "the guest's own crystal, relaxed in r²SCAN+rVV10, in our DFT code (1 atoms): 14 s on 8 vCPUs (AMD EPYC).", "the guest's own crystal, relaxed in PBEsol, in our DFT code (1 atoms): 8 s on 8 vCPUs (AMD EPYC)."]}